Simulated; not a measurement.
{"formula": "Sr2Au3Zn4Sn", "space_group": "P-4m2", "property": "Bader charges", "method": {"name": "r²SCAN, with Bader's analysis of the density", "program": "our DFT code", "known_error": "In our tests on over 100 crystals, our DFT code's and VASP's mean charges of an element differed by 0.01 e in the median, and by about 0.3 e at most, in perchlorates, where our DFT code's match a calculation with all the electrons."}, "notes": ["Sites are numbered by element in the order of the structure's list, and are given only where an element's atoms differ by 0.05 e or more.", "A Bader charge is not an oxidation state: in a salt it's usually smaller, and in an alloy it also counts how the atoms share the space.", "Our own script averages the atoms' charges, and gives any maximum of the density on a bond between two like atoms of a non-metal or metalloid to those atoms.", "Electrons between the atoms, as in an electride, count as an atom's unless the density has a maximum there.", "The values leave out spin–orbit coupling."], "values": {"mean_charges_e": {"Sr": 1.44, "Au": -1.11, "Zn": 0.15, "Sn": -0.14}, "charges_of_unlike_sites_e": {"Au1": -0.96, "Au2": -1.19, "Zn1": 0.26, "Zn2": 0.26, "Zn3": 0.04}, "mean_basin_volumes_Å3": {"Sr": 19.3, "Au": 28.4, "Zn": 16.8, "Sn": 25.8}}, "structure": {"cell": {"a": 4.422, "c": 11.077}, "sites": [["Sr", "2g", 0, 0.5, 0.2555], ["Au", "1a", 0, 0, 0], ["Au", "2g", 0, 0.5, 0.6268], ["Zn", "1c", 0.5, 0.5, 0.5], ["Zn", "1d", 0, 0, 0.5], ["Zn", "2g", 0, 0.5, 0.858], ["Sn", "1b", 0.5, 0.5, 0]], "relaxed_in": "r²SCAN", "starting_structure": "a calculated one from the Alexandria database"}, "ground_state": {"method": "r²SCAN", "program": "our DFT code", "energy_above_hull_meV_per_atom": 34, "magnetic_order": "none"}, "run_times": {"this_property": ["Our DFT code, r²SCAN single point with Bader charges (10 atoms, 384 k-points): 43 s on 4 vCPUs (AMD EPYC)."]}}